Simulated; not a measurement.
{"formula": "Li3Pd2Sn", "space_group": "Fddd", "property": "electric field gradients and quadrupole couplings", "method": {"name": "r²SCAN", "program": "our DFT code", "known_error": "In our tests on 74 crystals, 83 quadrupole couplings of various elements lay typically 10% from the measured ones, and within 25% four times in five, though small ones can be far off."}, "notes": ["The gradients are for atoms at rest. Vzz is the tensor's principal value of largest size. A coupling is the size of eQVzz/h, for the isotope's tabulated quadrupole moment Q (Stone, IAEA, INDC(NDS)-0833, 2021). A site's number counts its element's sites in the structure's order.", "Spin–orbit coupling is left out, which can move the gradients at and beside Sn. In our tests it moved some heavy elements' by next to nothing, and Bi's in Bi₂Se₃ by over half.", "The gradient at Pd is what is left of large parts that cancel. In our repeats of gradients over 0.3 × 10²¹ V/m² that passed our other checks, our DFT code's and VASP's sizes differed by over a quarter at 3 of 36 sites of Pd and 12 of 55 of Pt.", "The remaining notes are on the crystal's structure and ground state.", "The crystal's relaxation began in space group C2/c with 12 atoms in the primitive cell, and ended within 0.03 Å of the higher symmetry of space group Fddd."], "caution": "Some of these results are doubtful; see the notes after them.", "structure": {"origin_choice": 2, "cell": {"a": 5.619, "b": 7.74, "c": 16.845}, "sites": [["Li", "8a", 0.125, 0.125, 0.125], ["Li", "16g", 0.125, 0.125, 0.2914], ["Pd", "16g", 0.125, 0.125, 0.4548], ["Sn", "8b", 0.125, 0.125, 0.625]], "relaxed_in": "r²SCAN", "starting_structure": "a calculated one from the Alexandria database"}, "values": {"sites": {"Li1": {"Vzz_1e21_V_per_m2": 0.12, "asymmetry": 0.3, "Vzz_axis": "along c (towards a neighbouring Li)", "isotope": "7Li", "quadrupole_coupling_size_MHz": 0.115, "highest_NQR_line_MHz": 0.058}, "Li2": {"Vzz_1e21_V_per_m2": 0.15, "asymmetry": 0.67, "Vzz_axis": "at 90° to its shortest bond (to Pd)", "isotope": "7Li", "quadrupole_coupling_size_MHz": 0.142, "highest_NQR_line_MHz": 0.076}, "Pd": {"Vzz_1e21_V_per_m2": 11.0, "asymmetry": 0.66, "isotope": "105Pd", "quadrupole_coupling_size_MHz": 175, "highest_NQR_line_MHz": 49.0}, "Sn": {"Vzz_1e21_V_per_m2": 4.94, "asymmetry": 0.15}}}, "ground_state": {"method": "r²SCAN", "program": "our DFT code", "energy_above_hull_meV_per_atom": 3, "magnetic_order": "none"}, "notes_on_the_results": {"notes": ["At Pd and Sn, a coarser mesh of k-points may change the gradient by up to a quarter, or by 0.04 × 10²¹ V/m² where it is small."]}, "run_times": {"this_property": ["Our DFT code, r²SCAN single point with electric field gradients, 2 runs (12 atoms): 14 s (540 k-points) and 20 s (1,183 k-points) on 16 vCPUs (Intel Xeon)."]}}